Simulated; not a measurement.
{"formula": "SrCN2", "space_group": "Pnma", "property": "point defect", "of": {"defect": "interstitial Sr"}, "method": {"name": "HSE06 supercell at one k-point, with the atoms held where r²SCAN left them after a search in PBEsol, and corrected for its size", "program": "VASP 6.6.1, with our DFT code for the band gap and the permittivities, and pydefect 0.10.1 for the correction"}, "notes": ["Charges from +2 to −2 were calculated, in a supercell of 64 atoms whose images lie 9.6 Å apart. There, at one mean-value k-point, away from Γ, VASP relaxed eleven defect structures with PBEsol, and then, with r²SCAN, the best at each charge that the defect held. A relaxation stops, often at its first step in the second functional, once it is predicted to gain under 4 meV more in the first or 8 meV in the second, and that gain is counted. One that runs out of steps may have up to 50 meV left. The size correction (after Kumagai and Oba) uses a static permittivity of 6.3 to 8.7 by axis.", "A charge more negative than 0 would be unusual for this defect, and isn't counted.", "Only its likeliest places were calculated, so a lower one may have been missed. Only the nearest neighbours are listed, so longer bonds may be left out.", "The remaining notes are on the crystal's structure and ground state.", "The gap in r²SCAN is typically 20 to 30% too narrow, by our tests."], "caution": "Some of these results are doubtful; see the notes after them.", "values": {"host_band_gap_eV": 4.84, "stable_charges": [2, 1, 0], "further_charges_may_be_stable": true, "transition_levels": [{"charges": "+2/+1", "above_valence_band_eV": 3.13, "below_conduction_band_eV": 1.71}, {"charges": "+1/0", "above_valence_band_eV": 3.56, "below_conduction_band_eV": 1.28}]}, "structure": {"cell": {"a": 12.448, "b": 3.966, "c": 5.401}, "sites": [["Sr", "4c", 0.1308, 0.25, 0.1131], ["C", "4c", 0.377, 0.25, 0.1143], ["N", "4c", 0.3274, 0.25, 0.9168], ["N", "4c", 0.4234, 0.25, 0.3151]], "relaxed_in": "r²SCAN", "starting_structure": "a calculated one from the Materials Project"}, "ground_state": {"method": "r²SCAN", "program": "our DFT code", "energy_above_hull_meV_per_atom": 0, "magnetic_order": "none"}, "notes_on_the_results": {"notes": ["VASP then ran HSE06 on five of the defect's structures and on the perfect cell, with the atoms held. Those are the states that were stable in r²SCAN or might become so, and the hybrid hasn't tested any other charge. The valence-band top is the perfect cell's highest level, moved by r²SCAN's step from its k-point to the true top, and the gap of 4.8 eV is HSE06's by our DFT code.", "The study in r²SCAN has these doubts. At a charge of −1, but for the move of the conduction-band bottom to HSE06's, electrons are bound hardly more deeply than in the perfect crystal, if at all, and may lie on the host. So that charge isn't counted. Whether a charge more negative than 0 is stable isn't known, since that turns on an energy that this method can't give. The hybrid ran only on its structures, so a level beside a charge of −1 isn't settled here either.", "As the Fermi level rises through the gap, the defect's charge seems to go from +2 to +1, then 0, then −1, then −2. (+2/+1) lies 3.13 eV above the valence-band top and 1.71 eV below the conduction-band bottom. (+1/0) lies 3.56 eV above the valence-band top and 1.28 eV below the conduction-band bottom. (0/−1) isn't settled, and came out 4.29 eV above the valence-band top and 0.55 eV below the conduction-band bottom. (−1/−2) isn't settled, and came out 4.39 eV above the valence-band top and 0.44 eV below the conduction-band bottom.", "Counting from the valence-band top, the study from r²SCAN's energies, in the same gap, has (+2/+1) at 3.09 eV; (+1/0) at 3.38 eV; (0/−1) at 4.19 eV; (−1/−2) at 4.37 eV. Not all of that study's levels are settled.", "At a charge of +2, it has 7 N at 2.57 to 3.01 Å and 4 C at 2.60 to 3.13 Å, and one Sr atom has moved 1.9 Å away from it. At a charge of +1, with one unpaired electron and 53% of the atoms' spin on two Sr, it has 3 C at 2.52 to 2.58 Å, 6 N at 2.63 to 2.88 Å and 2 Sr at 3.41 to 3.51 Å, and one Sr atom has moved 1.2 Å away from it. At a charge of 0, it has 6 N at 2.36 to 2.76 Å and 3 C at 2.54 to 2.63 Å, and one Sr atom has moved 1.2 Å away from it. At a charge of −1, with one unpaired electron and 75% of the atoms' spin on one C and two N, it has 6 N at 2.36 to 2.84 Å and 3 C at 2.56 to 2.66 Å, and one Sr atom has moved 0.7 Å away from it. At a charge of −2, it has 6 N at 2.40 to 2.85 Å and 3 C at 2.56 to 2.75 Å.", "At a charge of −1 or −2 the defect has more electrons than its kind usually holds. The extra electrons may be trapped on the host's atoms beside it, and no run shows whether they would be lower if trapped far away.", "HSE06 often makes so wide a gap too narrow, by a few tenths of an eV or, in the widest, by over 2 eV, so levels may lie further from one edge or both than is given, and one just inside the true gap may be missed."], "on_the_method": {"known_error": "This sort of defect wasn't checked systematically, but donors' levels deeper than 0.1 eV were 0.3 eV from measured ones on average, and anion vacancies' 0.5 eV."}}, "run_times": {"this_property": ["Our DFT code, r²SCAN single point (16 atoms, 40 k-points): 4 s on 4 vCPUs (Intel Xeon 6975P-C).", "Our DFT code, HSE06 single point with band energies (16 atoms, 30 k-points, bands at 4 k-points): 36 s on 16 vCPUs (AMD EPYC).", "Our DFT code, r²SCAN single point with band energies (16 atoms, 72 k-points, bands at 4 k-points): 8 s on 4 vCPUs (AMD EPYC 9R45).", "Our DFT code, r²SCAN DFPT Γ-point phonons, permittivity and Born charges with their ground state (16 atoms, 40 k-points, further k-points of its own for the field's response): 26 s on 16 vCPUs (AMD EPYC).", "pydefect, finite-size charge corrections, 18 runs: 2 to 3 s each on 4 vCPUs, summing to 43 s.", "Its runs, timed or not, include those on the perfect crystal, and the semilocal search for the defect's structures."]}}